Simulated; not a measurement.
{"formula": "Rh3Bi2Te2", "space_group": "C2/m", "property": "one free layer's structure and bands, and the energy to peel it off the crystal", "method": {"name": "r²SCAN+rVV10", "program": "dft", "known_error": "In our tests its exfoliation energies lay within the wide scatter of measurements for three crystals and 35% under the one measurement for a fourth, and of gapless layers only graphene has been compared, whose work function it put 0.3 eV too low."}, "notes": ["The layer's values leave out spin–orbit coupling.", "The layer was relaxed with about 14 Å of vacuum between its images, keeping its symmetry, and wasn't tested for distortions or unstable vibrations. Its cell is converged to about 0.3% by its stress, with any steps made between relaxations in fixed cells.", "The space group and the ground state are the bulk crystal's, as are the sizes of the errors in the later notes, though their warnings about the method hold for the layer too."], "caution": "Some of these results are doubtful; see the notes after them.", "structure": {"free_layer": {"layer_group_in_its_standard_setting": "c2/m11", "cell": {"a": 7.081, "b": 7.081, "gamma": 105.98}, "columns": ["element", "x", "y", "height_Å"], "atoms": [["Rh", 0.3719, 0.6281, -1.268], ["Rh", 0.0, 0.5, 0.0], ["Rh", 0.24, 0.24, 0.0], ["Rh", 0.5, 0.0, 0.0], ["Rh", 0.76, 0.76, 0.0], ["Rh", 0.6281, 0.3719, 1.268], ["Bi", 0.6202, 0.3798, -1.395], ["Bi", 0.127, 0.873, -1.309], ["Bi", 0.873, 0.127, 1.309], ["Bi", 0.3798, 0.6202, 1.395], ["Te", 0.0968, 0.3467, -2.202], ["Te", 0.6533, 0.9032, -2.202], ["Te", 0.3467, 0.0968, 2.202], ["Te", 0.9032, 0.6533, 2.202]], "relaxed_in": "r²SCAN+rVV10"}, "bulk_crystal": {"cell": {"a": 11.462, "b": 8.465, "c": 8.851, "beta": 130.56}, "sites": [["Rh", "4e", 0.25, 0.25, 0], ["Rh", "4g", 0, 0.2414, 0], ["Rh", "4i", 0.4687, 0, 0.1935], ["Bi", "4i", 0.2301, 0, 0.2019], ["Bi", "4i", 0.2802, 0, 0.7972], ["Te", "8j", 0.0365, 0.2162, 0.3234]], "relaxed_in": "r²SCAN+rVV10", "starting_structure": "a guess, made by putting other elements into another crystal's structure, and relaxing or resizing it with learned potentials"}}, "values": {"exfoliation_energy_meV_per_Å2": 34.0, "exfoliation_energy_meV_per_atom": 118, "layer_band_gap_eV": 0.0, "layer_states_at_fermi_level_per_eV_per_atom": 0.53, "layer_work_function_eV": 4.26, "layer_magnetic_order": "none", "layer_thickness_between_outermost_nuclei_Å": 4.4, "layer_strain_when_freed_percent": {"least": -1.3, "greatest": 0.7}, "layer_spacing_in_the_crystal_Å": 6.72, "shortest_contact_between_layers_Å": 3.68}, "ground_state": {"method": "r²SCAN+rVV10", "program": "dft", "energy_above_hull_meV_per_atom": 82, "magnetic_order": "none"}, "notes_on_the_results": {"notes": ["The shortest contact between the crystal's layers is Bi–Te, which may be partly a chemical bond, unlike those in the van der Waals crystals of our tests."]}, "run_times": {"this_property": ["r²SCAN+rVV10 single point, 11 runs (14 atoms): from 23 s (64 k-points, cell with vacuum) to 97 s (640 k-points) on 16 vCPUs (Intel Xeon), summing to 13 min.", "r²SCAN+rVV10 relaxation in a fixed cell, 4 runs (14 atoms, 64 k-points, cell with vacuum): from 18 s (6 steps) to 44 s (5 steps) on 16 vCPUs, summing to 2.0 min.", "r²SCAN+rVV10 single point with band energies (14 atoms, 64 k-points, bands at 93 k-points, cell with vacuum): 66 s on 16 vCPUs (Intel Xeon).", "Together these used 4.4 vCPU-hours."]}}